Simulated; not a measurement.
{"formula": "Sr2Pt3AgSi4", "space_group": "P-4m2", "property": "Bader charges", "method": {"name": "r²SCAN, with Bader's analysis of the density", "program": "our DFT code", "known_error": "In our tests on over 100 crystals, our DFT code's and VASP's mean charges of an element differed by 0.01 e in the median, and by about 0.3 e at most, in perchlorates, where our DFT code's match a calculation with all the electrons."}, "notes": ["Sites are numbered by element in the order of the structure's list, and are given only where an element's atoms differ by 0.05 e or more.", "A Bader charge is not an oxidation state: in a salt it's usually smaller, and in an alloy it also counts how the atoms share the space.", "Our own script averages the atoms' charges, and gives any maximum of the density on a bond between two like atoms of a non-metal or metalloid to those atoms.", "Electrons between the atoms, as in an electride, count as an atom's unless the density has a maximum there.", "The values leave out spin–orbit coupling."], "values": {"mean_charges_e": {"Sr": 1.39, "Pt": -1.6, "Ag": -0.32, "Si": 0.59}, "charges_of_unlike_sites_e": {"Pt1": -1.2, "Pt2": -1.8, "Si1": 0.84, "Si2": 0.82, "Si3": 0.34}, "mean_basin_volumes_Å3": {"Sr": 16.9, "Pt": 25.3, "Ag": 19.1, "Si": 14.5}}, "structure": {"cell": {"a": 4.329, "c": 9.977}, "sites": [["Sr", "2g", 0, 0.5, 0.2549], ["Pt", "1a", 0, 0, 0], ["Pt", "2g", 0, 0.5, 0.6184], ["Ag", "1b", 0.5, 0.5, 0], ["Si", "1c", 0.5, 0.5, 0.5], ["Si", "1d", 0, 0, 0.5], ["Si", "2g", 0, 0.5, 0.8652]], "relaxed_in": "r²SCAN", "starting_structure": "a calculated one from the Alexandria database"}, "ground_state": {"method": "r²SCAN", "program": "our DFT code", "energy_above_hull_meV_per_atom": 35, "magnetic_order": "none"}, "run_times": {"this_property": ["Our DFT code, r²SCAN single point with Bader charges (10 atoms, 486 k-points): 33 s on 4 vCPUs (AMD EPYC)."]}}